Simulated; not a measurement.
{"formula": "ZnGa2TeS3", "space_group": "P1", "property": "dielectric response", "method": {"name": "r²SCAN perturbation theory, at 0 K", "program": "dft", "known_error": "In our tests against measurements, in r²SCAN, electronic permittivities of main-group and closed-shell compounds were typically 4% too high (65 crystals), and static ones under 20 were 4% off (85, mostly measured at room temperature)."}, "notes": ["The indices and the reflectance, at normal incidence, hold well below the gap and above the vibrations, and the polarisability is by Clausius and Mossotti's relation. A single permittivity is a mean over directions, and the single index and the reflectance follow from the mean electronic permittivity. The principal indices are listed lowest first, and the birefringence is their spread.", "Tensors have x along a and y in the plane of a and b, and a Born tensor is that of the atom at its site's listed position, with a row for each direction of the field. An element's sites are numbered in the structure's order.", "The listed frequencies are harmonic, at Γ and transverse, with each degenerate set given once. Stability away from Γ wasn't calculated.", "The static permittivity is for a cell that keeps its shape, so it leaves out any part from a piezoelectric strain.", "The values leave out spin–orbit coupling.", "The remaining notes are on the crystal's structure and ground state.", "The gap in r²SCAN is typically 20 to 30% too narrow, by our tests."], "caution": "Some of these results are doubtful; see the notes after them.", "values": {"static_permittivity": 9.56, "electronic_permittivity": 6.35, "ionic_permittivity": 3.22, "refractive_index": 2.52, "principal_refractive_indices": [2.496, 2.512, 2.55], "birefringence": 0.055, "reflectance_below_the_gap": 0.186, "electronic_polarisability_Å3_per_formula_unit": 25.1, "static_permittivity_tensor": [[9.44, -0.22, 0.17], [-0.22, 9.36, 0.4], [0.17, 0.4, 9.9]], "electronic_permittivity_tensor": [[6.29, -0.07, -0.06], [-0.07, 6.3, 0.06], [-0.06, 0.06, 6.45]], "born_charges_e": [{"site": "Zn", "mean": 2.06, "tensor": [[2.13, -0.31, 0.06], [0.24, 2.26, -0.02], [0.11, -0.08, 1.78]]}, {"site": "Ga1", "mean": 2.66, "tensor": [[2.78, 0.44, -0.02], [-0.55, 2.68, 0.07], [-0.06, 0.16, 2.53]]}, {"site": "Ga2", "mean": 2.65, "tensor": [[2.37, -0.21, 0], [0.18, 2.41, -0.05], [0.06, 0.14, 3.17]]}, {"site": "Te", "mean": -1.09, "tensor": [[-0.95, 0.43, -0.42], [0.42, -1.23, -0.4], [-0.39, -0.33, -1.08]]}, {"site": "S1", "mean": -2.09, "tensor": [[-2.2, -0.36, -0.49], [-0.36, -1.87, 0.07], [-0.51, 0.2, -2.19]]}, {"site": "S2", "mean": -2.06, "tensor": [[-2.06, -0.39, 0.43], [-0.33, -1.98, -0.42], [0.57, -0.5, -2.12]]}, {"site": "S3", "mean": -2.14, "tensor": [[-2.07, 0.4, 0.44], [0.4, -2.27, 0.74], [0.22, 0.4, -2.08]]}], "infrared_active_frequencies_cm-1": [84, 99, 101, 112, 131, 152, 179, 194, 210, 231, 245, 258, 304, 309, 323, 335, 341, 344], "permittivity_that_each_adds": [0.08, 0.01, 0.11, 0.07, 0.04, 0.36, 0.23, 0.15, 0.12, 0.04, 0.21, 0.23, 0.38, 0.48, 0.33, 0.14, 0.12, 0.12], "other_optical_frequencies_cm-1": [], "highest_polar_longitudinal_frequency_cm-1": 376}, "structure": {"cell": {"a": 5.481, "b": 5.557, "c": 6.489, "alpha": 112.6, "beta": 112.85, "gamma": 92.03}, "sites": [["Zn", "1a", 0, 0, 0], ["Ga", "1a", 0.5234, 0.4839, 0.0059], ["Ga", "1a", 0.7853, 0.2654, 0.5238], ["Te", "1a", 0.3832, 0.8587, 0.2974], ["S", "1a", 0.1449, 0.1357, 0.7565], ["S", "1a", 0.6459, 0.6112, 0.7554], ["S", "1a", 0.8855, 0.3678, 0.2513]], "relaxed_in": "r²SCAN", "starting_structure": "a calculated one from the Open Quantum Materials Database"}, "ground_state": {"method": "r²SCAN", "program": "dft", "energy_above_hull_meV_per_atom": 31, "magnetic_order": "none"}, "notes_on_the_results": {"notes": ["The k-mesh may be coarse for the vibrations. It wasn't refined further, since a small error in their forces would change the static permittivity by under 4%.", "Of the 3.22 that the ions add to the mean permittivity, 0.48 comes from the vibration at 309 cm⁻¹ (kinetic energy 73% S and 26% Ga), 0.38 from that at 304 cm⁻¹ (81% S and 17% Ga) and 0.36 from that at 152 cm⁻¹ (42% Ga, 40% S and 11% Te). The lowest vibration that adds 0.1 or more is at 101 cm⁻¹ (31% Ga, 27% Zn, 23% S and 19% Te), and adds 0.11. The polar vibrations' mean frequency, weighted by what each adds and taken over inverse squares, is 209 cm⁻¹. That leaves out those under 101 cm⁻¹, which together add only 0.09.", "The lowest optical vibration's kinetic energy is 35% Te, 31% Zn, 20% Ga and 14% S, and the highest one's 86% S and 14% Ga."]}, "run_times": {"this_property": ["r²SCAN DFPT Γ-point phonons, permittivity and Born charges with their ground state (7 atoms, 100 k-points, further k-points of its own for the field's response): 55 s on 16 vCPUs (AMD EPYC)."]}}